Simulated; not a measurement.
{"material": "amorphous Al₅₇B₄₃ oxide", "family": "silicate glasses and oxynitrides", "design": {"base": "Al", "second": "B", "second_percent": 43, "third": null, "third_percent": 0, "fourth": null, "fourth_percent": 0, "nitrogen": 0}, "nominal_atomic_percent": {"Al": 22.8, "B": 17.2, "O": 60.0}, "method": "One cell of this glass, which learned potentials quenched from the melt and DFT then relaxed. One cell's values scatter about the glass's. Springs kept the hot anions from pairing. So fast a quench leaves more disorder than a real glass has, and the composition may really crystallise or unmix. VASP then calculated the cells in r²SCAN+rVV10 at one k-point, without spin. A cell counts as relaxed if no force is over 0.15 eV/Å. A learned potential proposes how the ions follow a strain or a field, and directions in which it slides are pinned. That can leave one cell's modulus a fifth too high. The moduli are Voigt's averages, an upper bound. Neighbours are counted within 1.32 times the cation's usual distance to its three nearest anions, and their means are over the cations. The mean bond length averages each kind of bond's median. The formation energy is from the elements' crystals and molecules, whose runs had their own cutoff and k-meshes, with no correction. The electrons' responses are plain r²SCAN's. The spectrum is of independent electrons on a finer mesh, with the empty bands raised by HSE06's shift. Tauc's line is fitted where α is 30,000 to 200,000 per cm, and no gap is given where it ends well below the cells' lowest transitions. The index is at 633 nm, from ε∞ in a finite field, with that spectrum's dispersion.", "check_against_measurements": {"summary": "Against measurements on dense films and bulk glasses of oxides and oxynitrides, this method's mean error, and its root-mean-square error in a change, were: density 1% low and 5% (45 cases); Young's modulus 18% low and 21% (29 cases); index 1% high and 3% (34 cases); dielectric constant κ 3% low and 37% (76 cases); Tauc gap 13% low and 23% (31 cases, and 1 with no value). Over amorphous materials of all sorts, they were 1% high and 2% for 50 bond lengths, and 1% high and 13% for 53 coordination numbers. No formation energy or thermal conductivity was compared.", "properties": {"density": {"bar": "met", "least_change_taken_as_resolved": "12%"}, "Young's modulus": {"bar": "missed, with an error in a change of 21% (23% among films), against a bar of 11% and 64% for predicting no change", "least_change_taken_as_resolved": "26%"}, "refractive index": {"bar": "missed, with an error in a change of 4.1% among films, against a bar of 3.5% and 19% for predicting no change", "least_change_taken_as_resolved": "7%"}, "dielectric constant κ": {"bar": "missed, with an error in a change of 37% (45% among films), against a bar of 15% and 90% for predicting no change", "least_change_taken_as_resolved": "45%"}, "Tauc gap": {"bar": "missed, with an error in a change of 23%, against a bar of 9% and 39% for predicting no change", "least_change_taken_as_resolved": "26%"}, "mean bond length": {"bar": "missed, with an error in a change of 2.7% among films, against a bar of 2% and 22% for predicting no change", "least_change_taken_as_resolved": "4%"}, "mean coordination number": {"bar": "missed, with an error in a change of 13% (15% among films), against a bar of 10% and 69% for predicting no change", "least_change_taken_as_resolved": "17%"}}}, "atoms_in_the_cell": {"Al": 23, "B": 17, "O": 60}, "density_g_per_cm3": 2.688, "youngs_modulus_gpa": 111.06, "mean_coordination": 3.95, "mean_bond_length_angstrom": 1.662, "formation_energy_ev_per_atom": -2.902, "static_dielectric_constant": 6.596, "refractive_index": 1.604, "tauc_gap_ev": 6.493, "bulk_modulus_gpa": 80.475, "shear_modulus_gpa": 43.725, "electronic_dielectric_constant": 2.541, "hse06_gap_between_levels_at_gamma_ev": 6.023, "failures": [], "structure_from_the_learned_potential": {"cubic_cell_side_angstrom": 10.301, "positions_angstrom": {"Al": [[9.674, 8.849, 7.449], [6.957, 4.737, 5.335], [6.126, 0.069, 6.698], [0.743, 6.732, 6.598], [7.706, 1.035, 2.985], [1.755, 7.919, 9.555], [9.654, 6.189, 3.683], [2.619, 8.837, 1.949], [3.523, 5.76, 0.966], [7.477, 3.903, 7.963], [0.291, 2.318, 4.154], [6.203, 7.84, 4.621], [2.894, 8.653, 7.05], [4.051, 0.028, 9.448], [1.943, 4.946, 9.031], [4.454, 4.391, 4.298], [3.285, 1.504, 5.542], [7.622, 4.595, 2.734], [0.001, 2.495, 9.317], [3.644, 5.422, 6.798], [4.557, 0.896, 1.705], [1.521, 9.727, 5.028], [5.508, 8.031, 7.652]], "B": [[8.141, 6.477, 6.385], [8.165, 7.189, 1.343], [9.037, 0.432, 5.505], [1.538, 4.816, 4.695], [0.236, 7.563, 1.532], [5.494, 1.652, 4.33], [4.953, 4.539, 9.281], [2.804, 3.13, 1.225], [9.314, 2.7, 1.631], [7.226, 6.71, 9.618], [8.583, 0.396, 8.816], [6.884, 0.936, 0.176], [9.308, 4.967, 9.364], [8.44, 8.805, 3.86], [7.778, 2.077, 5.604], [2.641, 2.337, 8.178], [4.105, 6.709, 3.02]], "O": [[8.17, 5.701, 9.548], [1.238, 8.37, 0.899], [10.043, 9.935, 6.057], [1.536, 3.12, 8.68], [7.248, 6.621, 5.347], [7.014, 2.046, 4.344], [8.2, 3.489, 1.531], [6.165, 4.508, 3.676], [6.468, 6.978, 8.55], [9.024, 3.668, 8.82], [5.595, 0.871, 3.092], [2.961, 10.123, 6.129], [2.905, 9.041, 8.817], [7.975, 5.267, 6.939], [9.272, 1.897, 5.359], [2.979, 2.528, 6.897], [8.613, 4.736, 4.211], [4.037, 7.267, 7.08], [7.289, 3.115, 6.362], [3.603, 9.923, 0.957], [8.184, 6.217, 2.287], [0.594, 7.93, 8.278], [1.865, 5.66, 7.385], [4.95, 5.072, 0.231], [1.103, 3.822, 3.895], [3.321, 2.16, 1.816], [7.489, 1.138, 9.257], [5.172, 4.911, 5.912], [3.871, 5.361, 2.807], [9.382, 7.92, 4.102], [2.846, 4.893, 5.14], [7.62, 0.706, 1.281], [0.544, 6.575, 2.364], [5.276, 9.768, 8.174], [4.695, 7.246, 4.078], [2.045, 9.285, 3.445], [3.676, 7.388, 1.891], [1.588, 1.273, 4.701], [2.424, 4.222, 0.718], [1.587, 8.133, 5.972], [9.223, 7.257, 6.666], [2.559, 6.431, 9.937], [6.021, 3.88, 8.794], [8.65, 10.205, 4.13], [9.278, 7.958, 1.136], [7.097, 7.38, 0.499], [8.34, 9.436, 8.364], [3.212, 1.501, 9.063], [7.17, 8.608, 3.408], [10.3, 2.57, 0.737], [0.609, 5.808, 5.033], [6.17, 8.715, 6.136], [0.247, 5.321, 9.585], [5.497, 0.968, 0.206], [7.74, 0.717, 6.268], [4.35, 2.588, 4.311], [9.827, 0.932, 8.717], [5.167, 0.956, 5.556], [9.408, 1.962, 2.831], [3.799, 4.66, 8.479]]}}, "structure_relaxed_by_dft": {"cubic_cell_side_angstrom": 10.291, "positions_angstrom": {"Al": [[9.669, 8.833, 7.444], [6.945, 4.726, 5.336], [6.129, 0.066, 6.705], [0.746, 6.719, 6.588], [7.707, 1.02, 2.968], [1.759, 7.913, 9.55], [9.645, 6.174, 3.678], [2.612, 8.84, 1.946], [3.522, 5.755, 0.969], [7.482, 3.877, 7.958], [0.296, 2.316, 4.143], [6.199, 7.836, 4.622], [2.881, 8.645, 7.045], [4.048, 0.037, 9.436], [1.95, 4.944, 9.03], [4.45, 4.377, 4.295], [3.279, 1.496, 5.529], [7.614, 4.586, 2.733], [0.01, 2.5, 9.302], [3.643, 5.417, 6.793], [4.544, 0.908, 1.696], [1.516, 9.715, 5.028], [5.502, 8.02, 7.655]], "B": [[8.129, 6.465, 6.387], [8.131, 7.199, 1.369], [9.044, 0.432, 5.499], [1.542, 4.812, 4.68], [0.224, 7.553, 1.533], [5.492, 1.64, 4.324], [4.96, 4.521, 9.279], [2.758, 3.131, 1.227], [9.321, 2.706, 1.625], [7.208, 6.712, 9.63], [8.571, 0.403, 8.794], [6.871, 0.959, 0.159], [9.308, 4.987, 9.38], [8.443, 8.794, 3.855], [7.779, 2.07, 5.589], [2.641, 2.345, 8.157], [4.095, 6.705, 3.027]], "O": [[8.184, 5.735, 9.566], [1.233, 8.357, 0.9], [10.048, 9.923, 6.057], [1.539, 3.131, 8.674], [7.247, 6.608, 5.332], [7.014, 2.034, 4.33], [8.213, 3.504, 1.521], [6.158, 4.493, 3.674], [6.445, 6.959, 8.557], [9.026, 3.682, 8.824], [5.585, 0.859, 3.081], [2.955, 10.113, 6.126], [2.904, 9.036, 8.81], [7.941, 5.261, 6.949], [9.277, 1.9, 5.352], [2.966, 2.537, 6.87], [8.609, 4.721, 4.212], [4.028, 7.262, 7.072], [7.292, 3.106, 6.355], [3.597, 9.917, 0.953], [8.16, 6.212, 2.303], [0.605, 7.925, 8.27], [1.864, 5.646, 7.377], [4.949, 5.047, 0.247], [1.112, 3.816, 3.872], [3.294, 2.161, 1.8], [7.471, 1.155, 9.219], [5.167, 4.896, 5.909], [3.867, 5.35, 2.808], [9.38, 7.903, 4.101], [2.85, 4.898, 5.129], [7.615, 0.731, 1.262], [0.533, 6.545, 2.349], [5.273, 9.757, 8.174], [4.692, 7.249, 4.077], [2.034, 9.265, 3.446], [3.655, 7.38, 1.894], [1.59, 1.266, 4.688], [2.405, 4.234, 0.719], [1.585, 8.118, 5.959], [9.217, 7.238, 6.672], [2.579, 6.433, 9.92], [6.027, 3.856, 8.793], [8.662, 10.196, 4.118], [9.251, 7.967, 1.16], [7.058, 7.382, 0.523], [8.329, 9.424, 8.354], [3.211, 1.505, 9.042], [7.164, 8.606, 3.405], [0.025, 2.571, 0.733], [0.606, 5.797, 5.025], [6.183, 8.7, 6.144], [0.263, 5.337, 9.593], [5.481, 0.991, 0.196], [7.74, 0.705, 6.257], [4.342, 2.579, 4.304], [9.817, 0.941, 8.701], [5.167, 0.946, 5.557], [9.404, 1.961, 2.825], [3.803, 4.646, 8.472]]}}, "run_times": ["melt and quench on the learned potential PET-MAD-S 1.6 (with VASP's single points, to correct its pressure), 6 runs (100 atoms): 3,861 to 6,778 s each on 4 vCPUs (AMD EPYC, Intel Xeon).", "r²SCAN+rVV10 relaxation in VASP, 6 runs (100 atoms): 198 to 690 s each on 16 vCPUs (AMD EPYC, Intel Xeon).", "r²SCAN response to a field in VASP, 4 runs (100 atoms): 452 to 855 s each on 16 vCPUs (AMD EPYC, Intel Xeon).", "r²SCAN+rVV10 force constants in VASP, 4 runs (100 atoms): 410 to 1,326 s each on 16 vCPUs (AMD EPYC, Intel Xeon).", "r²SCAN+rVV10 elastic constants in VASP, with no result: 760 s on 16 vCPUs (AMD EPYC).", "HSE06 levels in VASP, 4 runs (100 atoms): 92 to 147 s each on 16 vCPUs (AMD EPYC, Intel Xeon).", "r²SCAN optical spectrum in VASP, 4 runs (100 atoms): 295 to 477 s each on 16 vCPUs (AMD EPYC, Intel Xeon).", "r²SCAN+rVV10 elastic constants in VASP, 5 runs (100 atoms): 576 to 906 s each on 16 vCPUs (AMD EPYC, Intel Xeon)."]}